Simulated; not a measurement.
{"formula": "TlCu2SnCl8", "space_group": "P-1", "property": "Mössbauer parameters", "of": {"nucleus": "119Sn"}, "method": {"name": "r²SCAN+rVV10", "program": "dft", "known_error": "In our tests its isomer shifts missed 27 measured ones by 0.12 mm/s on average, and its splittings were typically a quarter off, and too large for tin(II)."}, "notes": ["The parameters are for atoms at rest. Velocities are for the γ ray of 23.87 keV. They are calculated without the U, on the structure and in the magnetic order that r²SCAN+U+rVV10 gave. The splitting has the sign of eQVzz, for the excited level's tabulated quadrupole moment Q of −132 mb (Stone, IAEA, INDC(NDS)-0833, 2021).", "The hyperfine field rests on the calculated magnetic order, leaves out its orbital and dipolar parts, and isn't given as a value. At Sb in Pd₂MnSb it was 15% too large (Phys. Rev. C 13, OSTI 7362589).", "The isomer shift is against CaSnO₃ or SnO₂, from the density at the nucleus by a straight line that is fitted to the measured shifts of 27 sites. How well it ranks similar crystals hasn't been tested.", "Spin–orbit coupling is left out, which can move the gradients at and beside Tl and Sn. In our tests it moved some heavy elements' by next to nothing, and Bi's in Bi₂Se₃ by over half.", "The gradients are those of the magnetic state, whose order, uneven filling of the orbitals or slight distortion can give a site a gradient or an asymmetry that the structure's symmetry forbids.", "The remaining notes are on the crystal's structure and ground state.", "In our tests on five chlorides and bromides, the gap in r²SCAN with a U was up to 1.5 eV too narrow.", "r²SCAN+U+rVV10 can choose the wrong magnetic order, or give one to a crystal that really has none.", "Where Cu is beyond divalent, the gap and the moments can be false: r²SCAN with a U gave both to LaCuO₃, whose films are paramagnetic metals (Wang et al., arXiv:2504.07369, 2025)."], "caution": "The crystal's structure or ground state is in some doubt; see the notes after the results.", "values": {"sites": {"Sn": {"isomer_shift_mm_per_s": 0.78, "quadrupole_splitting_mm_per_s": 0.87, "Vzz_1e21_V_per_m2": -10.3, "asymmetry": 0.41, "Vzz_axis": "towards a neighbouring Cl", "contact_hyperfine_field_T": null}}}, "structure": {"cell": {"a": 6.068, "b": 6.444, "c": 8.266, "alpha": 73.58, "beta": 80.11, "gamma": 84.67}, "sites": [["Tl", "1a", 0, 0, 0], ["Cu", "2i", 0.4778, 0.5235, 0.8164], ["Sn", "1g", 0, 0.5, 0.5], ["Cl", "2i", 0.0855, 0.5228, 0.7805], ["Cl", "2i", 0.1659, 0.8388, 0.3595], ["Cl", "2i", 0.3619, 0.2998, 0.4499], ["Cl", "2i", 0.5123, 0.7685, 0.9635]], "relaxed_in": "r²SCAN+U+rVV10 (U = 3 eV on Cu)", "starting_structure": "a calculated one from the Alexandria database"}, "ground_state": {"method": "r²SCAN+U+rVV10", "program": "dft", "energy_above_hull_meV_per_atom": 47, "magnetic_order": "antiferromagnetic"}, "notes_on_the_results": {"notes": ["At Sn the calculation gives a contact hyperfine field of size 2.7 T.", "By Löwdin's projections, Sn's valence shell holds 1.07 s and 1.76 p electrons, of which the p orbital along the axis of Vzz holds 0.60 electrons, and the two across it 0.58 each on average. These counts move charge from anions to cations, so they compare only between sites with like neighbours, and to about 0.03 electron. In our tests an imbalance of under 0.2 electron followed the gradient poorly. In a few test crystals an s electron was worth about +3.6 mm/s of shift, and a p electron −0.4.", "The remaining notes are on the crystal's structure and ground state.", "The electrons with a U may settle in several states, and this is the lowest that a search found in this cell."]}, "run_times": {"this_property": ["r²SCAN+rVV10 single point, 3 runs (24 atoms, spin-polarised): from 51 s (18 k-points) to 2.6 min (72 k-points) on 16 vCPUs (Intel Xeon), summing to 5.9 min.", "r²SCAN+rVV10 single point with electric field gradients (24 atoms, 72 k-points, spin-polarised): 2.1 min on 16 vCPUs (Intel Xeon).", "Together these used 2.1 vCPU-hours."]}}